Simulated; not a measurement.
{"material": "amorphous SiO₂/largely crystalline HfO₂ with an oxide layer of 75% Pb and 25% Cs", "family": "dipole layers between amorphous silica and largely crystalline hafnia", "design": {"dopant": "Cs", "codopant": "Pb", "share": 75}, "added_cations_1e14_per_cm2": {"Cs": 1.81, "Pb": 5.44}, "method": "Learned potentials made this structure. NEP89 quenched the two films, and PET-MAD relaxed them, and then, with every mass set to 25 u, melted the middle of the stack at 5000 K, held it at 3200 K for 4.5 ps, cooled it to 1400 K in 9 ps and then to 100 K, and relaxed it. r²SCAN at 500 eV (PAW, Γ point, dipole correction) then relaxed it for up to 12 steps, towards 0.12 eV/Å. Atoms tagged 0 stayed where the potentials put them, and those tagged 2 moved as one body. The undoped stacks' and crystalline oxides' values were calculated beforehand in the DFT code, with the same PAW files. A threshold shift is the vacuum step of a blank, which is the same stack with a layer of HfO₂, less this stack's.", "check_against_measurements": "This method missed its check: for six elements, differences between mean shifts were 0.32 V off, where 0.25 was allowed and predicting no change gives 0.44. That supports a large change's direction, and not its size. The other quantities are unchecked. No measured shift was compared for Cs. No measured shift was compared for Pb.", "limits": "There is no silicon channel, gate metal or fixed charge, and the layer was put at the interface by hand. The potentials have no explicit long-range electrostatics. PET-MAD's energies favour large dipoles more than r²SCAN's do, so it probably exaggerates differences between layers. The slab's free faces can set its gap. The melt's height is fixed by an assumed volume for each oxide, which the added thickness mostly repeats.", "note": "This is one small glass. Its step scatters from glass to glass by 0.6 to 1.2 V, depending on the layer, so only the mean of many is a prediction. A state's shares are as the DFT code divides it among the atoms, and another division would give other shares.", "zero_of_the_shifts": "The blank only adds HfO₂ to HfO₂, which should shift nothing, yet its vacuum step lies 0.26 ± 0.05 V from that of the stack with no layer, for an unknown cause. So the zero of these shifts is unsure by about that much, and those from the blank were mostly more negative than the measured ones.", "threshold_shift_of_all_cells_V": {"mean": -1.32, "standard_error": 0.08, "cells": 127, "mean_from_the_stack_with_no_layer": -1.052}, "r2SCAN": {"vacuum_step_hafnia_less_silica_eV": 1.452, "slab_gap_eV": 1.171, "highest_filled_state_shares": {"O": 0.81, "Si": 0.0, "Hf": 0.03, "Pb": 0.15, "Cs": 0.0}, "lowest_empty_state_shares": {"O": 0.27, "Si": 0.01, "Hf": 0.0, "Pb": 0.69, "Cs": 0.03}, "threshold_shift_V": -3.096, "largest_force_left_eV_per_angstrom": 0.102, "dopants": {"Cs": {"effective_coordination_number": 5.98, "oxygen_bond_angstrom": 3.09, "share_of_its_oxygens_on_Si": 0.62, "share_of_its_oxygens_on_Hf": 0.54}, "Pb": {"effective_coordination_number": 3.37, "oxygen_bond_angstrom": 2.331, "share_of_its_oxygens_on_Si": 0.17, "share_of_its_oxygens_on_Hf": 0.83}}, "Si_O_Si_bridges": 44, "oxygens_on_one_Si": 7, "O_O_bonds": 0}, "structure_from_the_learned_potentials": {"cell_angstrom": [10.5, 10.5, 30.0], "elements": "O O O O O O Si Si Si O O O Si O Si Si Si Si O O O O O Si O O O Si O O Si O O O Si O O O Si O O Si O O O O O Si Si O Si O O O O O Si O O Si O Si O Si Si Si O O Si O O O O Hf Hf O Hf Hf O O Hf O O O Hf O O O O O O O Hf O Hf O O O O O Hf Hf O O O Hf Hf Hf O Hf O Hf O O O Hf O Hf O O O O O Hf O O O O O Hf O O Hf O Hf O O O Hf O O Hf Hf O O O O Pb Cs O Pb O Pb Pb O Pb Pb Cs O", "tags": "110011000000110100011000011101011011011011000001000010111000010101010111122221121222212121222121212221222112111121121212212111122212111111112212111111111111111", "positions_angstrom": [[0.994, 6.637, 12.097], [2.107, 5.294, 10.194], [2.245, 6.961, 6.039], [9.739, 0.756, 5.252], [1.581, 0.997, 11.099], [6.898, 4.341, 10.148], [4.377, 3.445, 6.82], [8.325, 4.834, 6.601], [2.793, 5.748, 6.967], [3.972, 4.904, 6.188], [1.731, 2.239, 8.89], [9.006, 8.667, 5.58], [2.667, 1.594, 14.439], [6.088, 7.35, 15.741], [6.05, 4.673, 8.828], [6.032, 5.146, 11.385], [5.438, 9.182, 6.657], [8.047, 7.608, 6.377], [8.058, 1.578, 7.023], [3.473, 2.755, 10.858], [3.159, 7.536, 10.935], [2.16, 9.079, 7.79], [0.265, 2.458, 6.829], [9.608, 6.411, 8.612], [4.755, 3.789, 8.381], [5.206, 4.036, 12.23], [1.246, 9.191, 12.21], [0.532, 10.287, 11.261], [3.973, 8.956, 5.981], [1.288, 2.16, 13.725], [6.451, 1.424, 6.901], [6.766, 6.205, 12.201], [2.882, 7.969, 13.624], [10.213, 9.863, 7.459], [0.692, 5.432, 11.037], [0.39, 4.039, 11.804], [1.187, 9.284, 5.382], [4.983, 5.719, 10.027], [3.803, 3.22, 12.376], [9.506, 5.06, 7.713], [9.871, 5.872, 10.14], [2.112, 7.825, 12.219], [5.422, 9.258, 8.3], [1.712, 4.614, 7.439], [3.032, 2.526, 6.707], [6.487, 8.022, 6.25], [5.645, 2.652, 6.189], [3.345, 6.299, 9.883], [9.346, 2.083, 6.163], [3.34, 6.514, 8.28], [2.411, 8.58, 6.254], [6.914, 4.845, 7.448], [6.231, 10.42, 10.62], [8.411, 7.38, 7.986], [0.446, 9.498, 9.856], [9.543, 0.175, 11.689], [2.66, 1.604, 10.074], [0.404, 7.352, 8.383], [8.251, 6.157, 5.664], [1.647, 2.975, 7.461], [6.047, 0.08, 6.097], [2.471, 8.856, 14.988], [5.942, 1.275, 8.434], [1.095, 3.751, 13.304], [10.173, 9.781, 5.838], [5.294, 0.046, 9.322], [8.738, 3.546, 5.679], [0.27, 4.556, 14.367], [0.667, 8.96, 8.403], [2.673, 4.215, 12.986], [3.735, 0.473, 9.59], [3.895, 1.923, 13.354], [8.729, 4.508, 16.644], [2.127, 4.338, 23.215], [9.124, 4.332, 23.221], [0.376, 0.197, 22.924], [0.381, 6.922, 24.317], [7.295, 7.988, 20.585], [4.132, 3.57, 18.89], [7.379, 5.447, 22.937], [9.875, 8.811, 16.613], [7.379, 0.198, 22.93], [5.63, 5.778, 24.748], [0.36, 2.918, 22.733], [3.877, 1.669, 24.316], [9.542, 6.952, 17.234], [2.126, 0.529, 24.734], [10.255, 9.91, 18.268], [5.624, 2.966, 24.701], [8.743, 6.714, 20.124], [2.136, 8.222, 24.68], [3.895, 8.171, 22.728], [0.372, 1.67, 24.316], [1.753, 2.005, 19.934], [3.886, 6.924, 24.316], [4.928, 1.232, 17.437], [9.131, 8.219, 24.694], [7.343, 9.239, 19.018], [2.132, 5.782, 24.74], [2.119, 2.968, 24.683], [5.631, 9.583, 23.212], [7.513, 2.978, 20.638], [9.127, 0.524, 24.741], [3.88, 0.198, 22.922], [5.636, 8.22, 24.691], [5.779, 0.211, 18.934], [4.84, 7.287, 17.207], [5.63, 4.333, 23.224], [8.578, 9.482, 15.494], [3.578, 2.736, 20.61], [2.134, 4.214, 21.127], [8.516, 5.582, 18.429], [5.622, 0.523, 24.739], [4.658, 8.955, 18.65], [9.069, 4.194, 21.204], [7.375, 1.67, 24.323], [5.657, 9.33, 21.09], [9.126, 9.583, 23.214], [6.598, 6.58, 18.403], [9.134, 5.776, 24.745], [3.885, 2.919, 22.735], [9.064, 9.355, 21.026], [3.883, 5.446, 22.932], [8.781, 0.197, 19.381], [3.773, 6.604, 19.184], [10.344, 4.608, 18.911], [3.442, 8.354, 16.152], [9.118, 2.967, 24.699], [7.373, 2.916, 22.738], [2.129, 9.587, 23.208], [7.148, 4.122, 19.021], [0.377, 5.444, 22.931], [4.115, 8.117, 20.516], [5.549, 3.899, 21.06], [0.335, 3.424, 20.432], [4.208, 0.952, 20.051], [6.953, 1.129, 20.342], [9.4, 1.982, 20.062], [5.326, 5.258, 19.39], [7.636, 1.007, 17.886], [0.375, 8.169, 22.731], [7.383, 6.923, 24.323], [4.53, 3.092, 16.887], [7.385, 8.168, 22.733], [5.687, 6.711, 20.869], [0.93, 8.596, 15.367], [4.7, 5.238, 17.086], [2.341, 0.086, 18.903], [8.809, 7.99, 13.02], [6.159, 3.192, 15.781], [8.204, 2.257, 16.148], [2.363, 9.188, 20.868], [0.319, 7.718, 20.466], [7.933, 1.327, 10.745], [2.966, 2.479, 15.757], [6.926, 5.399, 15.098], [0.531, 5.135, 16.533], [5.894, 10.123, 14.824], [2.665, 10.484, 14.677]]}, "structure_after_r2SCAN": {"cell_angstrom": [10.5, 10.5, 30.0], "elements": "O O O O O O Si Si Si O O O Si O Si Si Si Si O O O O O Si O O O Si O O Si O O O Si O O O Si O O Si O O O O O Si Si O Si O O O O O Si O O Si O Si O Si Si Si O O Si O O O O Hf Hf O Hf Hf O O Hf O O O Hf O O O O O O O Hf O Hf O O O O O Hf Hf O O O Hf Hf Hf O Hf O Hf O O O Hf O Hf O O O O O Hf O O O O O Hf O O Hf O Hf O O O Hf O O Hf Hf O O O O Pb Cs O Pb O Pb Pb O Pb Pb Cs O", "tags": "110011000000110100011000011101011011011011000001000010111000010101010111122221121222212121222121212221222112111121121212212111122212111111112212111111111111111", "positions_angstrom": [[1.041, 6.618, 12.076], [2.144, 5.274, 10.173], [2.245, 6.961, 6.039], [9.739, 0.756, 5.252], [1.578, 0.98, 11.086], [6.941, 4.326, 10.109], [4.377, 3.445, 6.82], [8.325, 4.834, 6.601], [2.793, 5.748, 6.967], [3.972, 4.904, 6.188], [1.731, 2.239, 8.89], [9.006, 8.667, 5.58], [2.847, 1.556, 14.385], [6.476, 7.464, 15.834], [6.05, 4.673, 8.828], [6.106, 5.166, 11.346], [5.438, 9.182, 6.657], [8.047, 7.608, 6.377], [8.058, 1.578, 7.023], [3.503, 2.751, 10.814], [3.19, 7.529, 10.909], [2.16, 9.079, 7.79], [0.265, 2.458, 6.829], [9.608, 6.411, 8.612], [4.755, 3.789, 8.381], [5.289, 4.032, 12.155], [1.266, 9.168, 12.188], [0.53, 10.268, 11.269], [3.973, 8.956, 5.981], [1.453, 2.132, 13.703], [6.451, 1.424, 6.901], [6.836, 6.296, 12.053], [2.957, 7.94, 13.574], [10.213, 9.863, 7.459], [0.737, 5.402, 11.036], [0.478, 4.005, 11.803], [1.187, 9.284, 5.382], [5.023, 5.714, 9.973], [3.891, 3.212, 12.323], [9.506, 5.06, 7.713], [9.915, 5.838, 10.12], [2.148, 7.815, 12.203], [5.422, 9.258, 8.3], [1.712, 4.614, 7.439], [3.032, 2.526, 6.707], [6.487, 8.022, 6.25], [5.645, 2.652, 6.189], [3.372, 6.287, 9.879], [9.346, 2.083, 6.163], [3.34, 6.514, 8.28], [2.411, 8.58, 6.254], [6.914, 4.845, 7.448], [6.201, 10.41, 10.634], [8.411, 7.38, 7.986], [0.443, 9.5, 9.848], [9.54, 0.142, 11.704], [2.661, 1.594, 10.074], [0.404, 7.352, 8.383], [8.251, 6.157, 5.664], [1.647, 2.975, 7.461], [6.047, 0.08, 6.097], [2.667, 8.826, 14.971], [5.942, 1.275, 8.434], [1.215, 3.723, 13.305], [10.173, 9.781, 5.838], [5.292, 0.051, 9.326], [8.738, 3.546, 5.679], [0.409, 4.542, 14.36], [0.667, 8.96, 8.403], [2.781, 4.21, 12.947], [3.724, 0.467, 9.554], [4.034, 1.889, 13.247], [8.806, 4.66, 16.552], [2.295, 4.265, 23.103], [9.292, 4.259, 23.109], [0.544, 0.124, 22.812], [0.549, 6.849, 24.205], [7.441, 7.878, 20.465], [4.331, 3.556, 18.764], [7.546, 5.374, 22.825], [10.054, 8.884, 16.608], [7.546, 0.125, 22.818], [5.798, 5.705, 24.636], [0.528, 2.845, 22.621], [4.045, 1.596, 24.204], [9.719, 7.03, 17.276], [2.294, 0.456, 24.622], [10.456, 10.0, 18.195], [5.792, 2.893, 24.589], [8.959, 6.644, 20.136], [2.304, 8.149, 24.568], [4.062, 8.098, 22.616], [0.54, 1.597, 24.204], [1.934, 1.965, 19.804], [4.053, 6.851, 24.204], [5.025, 1.102, 17.42], [9.299, 8.146, 24.582], [7.542, 9.189, 18.927], [2.299, 5.709, 24.628], [2.287, 2.895, 24.571], [5.799, 9.51, 23.1], [7.704, 2.918, 20.552], [9.295, 0.451, 24.629], [4.048, 0.125, 22.81], [5.803, 8.147, 24.579], [5.963, 0.133, 18.936], [5.117, 7.304, 17.177], [5.798, 4.26, 23.112], [8.877, 9.729, 15.448], [3.758, 2.71, 20.505], [2.306, 4.168, 21.004], [8.709, 5.566, 18.418], [5.79, 0.45, 24.627], [4.84, 8.896, 18.568], [9.249, 4.146, 21.074], [7.543, 1.597, 24.211], [5.811, 9.258, 20.942], [9.294, 9.51, 23.102], [6.841, 6.627, 18.511], [9.302, 5.703, 24.633], [4.053, 2.846, 22.623], [9.249, 9.289, 20.915], [4.051, 5.373, 22.82], [8.951, 0.153, 19.362], [4.008, 6.528, 19.008], [10.533, 4.535, 18.748], [3.733, 8.3, 16.028], [9.286, 2.894, 24.587], [7.541, 2.844, 22.626], [2.297, 9.514, 23.096], [7.341, 4.081, 18.924], [0.545, 5.371, 22.819], [4.269, 8.027, 20.429], [5.721, 3.821, 20.947], [0.52, 3.368, 20.322], [4.376, 0.918, 19.992], [7.16, 1.053, 20.313], [9.57, 1.951, 19.958], [5.549, 5.2, 19.342], [7.747, 0.967, 17.859], [0.543, 8.096, 22.619], [7.551, 6.85, 24.211], [4.792, 2.945, 16.833], [7.552, 8.095, 22.621], [5.807, 6.619, 20.848], [1.155, 8.579, 15.446], [5.201, 5.175, 16.899], [2.541, 0.049, 18.783], [8.886, 7.805, 13.278], [6.424, 2.879, 15.739], [8.514, 2.185, 16.228], [2.545, 9.122, 20.749], [0.498, 7.702, 20.368], [7.782, 1.333, 11.222], [3.212, 2.447, 15.673], [6.94, 5.286, 15.243], [0.682, 5.258, 16.527], [6.107, 10.167, 14.908], [2.852, 10.447, 14.612]]}, "run_times": ["melt and quench of 2 cells with the learned potential PET-MAD, 64 runs (159 atoms): 3,173 to 6,071 s each on 4 vCPUs (AMD EPYC).", "r²SCAN relaxation, 127 runs (159 atoms): 117 to 1,198 s each on 16 vCPUs (AMD EPYC, Intel Xeon).", "HSE06 single point, 4 runs (159 atoms): 474 to 796 s each on 16 vCPUs (AMD EPYC, Intel Xeon)."]}